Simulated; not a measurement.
{"formula": "Tl2NiBr6", "space_group": "Fm-3m", "property": "relaxed structure and formation energy", "method": {"name": "r²SCAN+U+rVV10 (U = 2.4 eV on Ni)", "program": "our DFT code", "known_error": "On oxides and halides with a U in our tests, it missed measured formation enthalpies by 0.03 eV per atom and volumes by 2% on average. Its competing phases and elements may have used any of our builds. Put on one zero, their energies agreed within 0.13 meV per atom in nine of ten, but about one magnetic run in fifty ended in another state."}, "notes": ["A learned potential took the relaxation's first steps, and DFT finished it. No distortion of lower symmetry was looked for, except any that an order of spins or orbitals brings, so the crystal may be unstable against one.", "The values with spin–orbit coupling rest on a further run, with no atom moved and the spins started along c. All the others leave it out. In our tests on six compounds, our DFT code and VASP differed by 0.01 eV per atom on average in the coupling's effect on the formation energy.", "The hull is built from a list of measured and predicted phases of these elements, in the same method. Most of those were relaxed by a learned potential and then loosely by DFT, which in a few left the potential's cell as it was.", "The energies of the metals with a U, and of O₂, F₂ and Cl₂, each have a shift that is fitted to measured formation enthalpies.", "The states at the Fermi level are averaged over about 0.1 eV.", "The formation energy is relative to hcp Tl, Ni's fitted energy and solid Br₂.", "Our list of phases has no other structure of this formula, so none was compared.", "r²SCAN+U+rVV10 can choose the wrong magnetic order, or give one to a crystal that really has none."], "caution": "Some of these results are doubtful; see the notes after them.", "structure": {"cell": {"a": 10.001}, "sites": [["Tl", "8c", 0.25, 0.25, 0.25], ["Ni", "4a", 0, 0, 0], ["Br", "24e", 0.2427, 0, 0]], "relaxed_in": "r²SCAN+U+rVV10 (U = 2.4 eV on Ni)", "before_relaxation": {"source": "a calculated one from the Alexandria database", "space_group": "Fm-3m", "cell": {"a": 10.322}, "sites": [["Tl", "8c", 0.25, 0.25, 0.25], ["Ni", "4a", 0, 0, 0], ["Br", "24e", 0.2337, 0, 0]]}}, "values": {"formation_energy_eV_per_atom": -0.556, "energy_above_hull_meV_per_atom": 143, "band_gap_eV": 0.0, "states_at_fermi_level_per_eV_per_atom": 0.52, "unenhanced_sommerfeld_coefficient_mJ_per_K2_per_mol_of_atoms": 1.23, "density_g_per_cm3": 6.29, "volume_Å3_per_atom": 27.79, "magnetic_order": "ferrimagnetic", "kind_of_order_is_decided_in_this_method": true, "net_moment_μB_per_formula_unit": 0.06, "formation_energy_with_spin_orbit_eV_per_atom": -0.518, "band_gap_with_spin_orbit_eV": 0.0, "states_at_fermi_level_with_spin_orbit_per_eV_per_atom": 0.5, "dimensions_of_bonding": 3, "is_polar": false, "nearest_neighbours_Å": {"Ni–Br": 2.43, "Tl–Br": 3.54}, "neighbours": {"Tl": "12 Br at 3.54 Å [TlBr₁₂ cuboctahedron]", "Ni": "6 Br at 2.43 Å [NiBr₆ octahedron]", "Br": "1 Ni at 2.43 Å and 4 Tl at 3.54 Å"}, "lowest_mixture_of_other_formulas": [{"formula": "Tl2Br3", "space_group": "C2/c", "share_of_atoms": 0.37, "formation_energy_eV_per_atom": -0.826, "structure_is_from": "the Materials Project"}, {"formula": "NiBr2", "space_group": "R-3m", "share_of_atoms": 0.333, "formation_energy_eV_per_atom": -0.666, "structure_is_from": "the Materials Project"}, {"formula": "TlBr3", "space_group": "C2/m", "share_of_atoms": 0.296, "formation_energy_eV_per_atom": -0.577, "structure_is_by_analogy": true}], "energy_above_that_mixture_meV_per_atom": 143}, "notes_on_the_results": {"notes": ["Through its 12 Br, Tl shares faces with 6 Tl and 4 Ni, and corners with 12 Tl. Through its 6 Br, Ni shares faces with 8 Tl.", "Occupations of the d shells' natural orbitals, out of 1 for each spin, with U = 2.4 eV on Ni: Ni, majority 1.00 × 3, 0.88 × 2 and minority 1.00 × 3, 0.36 × 2.", "The electrons with a U may settle in several states, and this is the lowest that a search found in this cell.", "The crystal comes out as a metal with its U, which suits insulators: a U favours moments, and an order of charges or orbitals that would open a gap can be missed."]}, "run_times": {"relaxation_and_ground_state": ["The learned potential PET-OMat, first guess at the structure, which DFT may not use (9 atoms): 6 s on 4 vCPUs (AMD EPYC).", "Our DFT code, r²SCAN+U+rVV10 single point, 29 runs: from 4 s (9 atoms, 5×5×5 k-mesh, light settings) to 45 s (18 atoms, 36 k-points, spin-polarised) on 4 vCPUs, summing to 6.5 min.", "Our DFT code, r²SCAN+U+rVV10 single point, 3 runs (64 k-points, spin-polarised, light settings): from 7 s (18 atoms) to 28 s (36 atoms) on 16 vCPUs (Intel Xeon), summing to 59 s.", "Our DFT code, r²SCAN+U+rVV10 search for the lowest filling of the orbitals, 4 runs (spin-polarised, light settings): from 13 s (9 atoms, 2×2×2 k-mesh) to 48 s (18 atoms, 8 k-points) on 4 vCPUs (Intel Xeon), summing to 88 s.", "Our DFT code, r²SCAN+U+rVV10 relaxation, 10 runs: from 6 s (9 atoms, 6×6×6 k-mesh, 5 steps) to 97 s (36 atoms, 128 k-points, spin-polarised, 2 steps) on 16 vCPUs (Intel Xeon), summing to 6.2 min.", "Our DFT code, r²SCAN+U+rVV10 single point with band energies, 2 runs (9 atoms, 8×8×8 k-mesh, spin-polarised): 6 s (bands at 4 k-points) and 8 s (bands at 45 k-points) on 16 vCPUs (Intel Xeon).", "Our DFT code, r²SCAN+U+rVV10 single point with density of states (9 atoms, 4×4×4 k-mesh, 8×8×8 k-mesh for the density of states, spin-polarised): 8 s on 16 vCPUs (Intel Xeon).", "Our DFT code, r²SCAN+U+rVV10+SOC single point with density of states (9 atoms, 4×4×4 k-mesh, 8×8×8 k-mesh for the density of states): 18 s on 16 vCPUs (Intel Xeon).", "Together these used 2.6 vCPU-hours."]}}